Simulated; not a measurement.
{"formula": "Zr3Fe3GaGe2", "space_group": "P-62m", "property": "surface energy and work function", "of": {"face": "(0 0 0 1)", "terminations": ["Fe3Ge2, with Zr3Ga at 1.87 Å beneath it as cut", "Zr3Ga, with Fe3Ge2 at 1.87 Å beneath it as cut"]}, "method": {"name": "r²SCAN on a slab", "program": "dft", "known_error": "In our r²SCAN tests on four faces of Fe and Ni, work functions were 0.25 to 1.0 eV too low, and Fe's mean surface energy matched measurement; other magnets' are untested."}, "notes": ["The slab was started in the crystal's magnetic order, and no other was tried at the face.", "The surface stress is rough: in our test on one face of a metal, it went from 0.8 to 1.9 N/m with the mesh and the thickness.", "The moments are sizes, for each element's outermost atoms, however deep those lie. Each is within a sphere whose radius is about 0.4 of its atom's shortest bond, so a change in that bond at the face changes the value by that alone.", "The slab's two sides differ, so its energy and stress are their means, and any pair of numbers is in the order of the terminations.", "The slab is bare and stoichiometric. A learned potential (PET-OMat) chose its cut and starting positions, from which r²SCAN relaxed it, with its middle held. A reconstruction may have been missed, and no other thickness was tried.", "The remaining notes are on the crystal's structure and ground state.", "r²SCAN puts the magnetic metals Cr, Fe and Co too low in energy beside many of their compounds, so one that has been made can seem unstable, most of all where that element is among its competing phases.", "A non-collinear magnetic order, of which none was calculated, may be lower.", "r²SCAN can give a metal moments that are too large, or that the real one lacks, and can choose the wrong order."], "caution": "The crystal's structure or ground state is in some doubt; see the notes after the results.", "values": {"mean_surface_energy_J_per_m2": 2.05, "work_function_eV": [4.42, 3.87], "mean_tensile_surface_stress_averaged_over_directions_N_per_m": 1.2, "outer_atoms_move_out_from_slab_middle_A": [{"Fe": -0.15, "Ge": 0.07}, {"Zr": -0.14, "Ga": 0.11}], "moment_within_spheres_of_topmost_atoms_μB": [{"Fe": 2.87}, {"Fe": 2.65}], "their_moment_within_spheres_in_the_crystal_μB": [{"Fe": 2.75}, {"Fe": 2.75}]}, "structure": {"cell": {"a": 6.752, "c": 3.732}, "sites": [["Zr", "3f", 0.4112, 0, 0], ["Fe", "3g", 0.7544, 0, 0.5], ["Ga", "1a", 0, 0, 0], ["Ge", "2d", "1/3", "2/3", 0.5]], "relaxed_in": "r²SCAN", "starting_structure": "a calculated one, made by putting other elements into a structure from the Materials Project or the Crystallography Open Database and relaxing it with the learned potential PET-OMat", "slab": {"atoms": 54, "thickness_A": 11.2, "surface_cell": {"a": 6.75, "b": 11.7, "gamma": 90.0}}}, "ground_state": {"method": "r²SCAN", "program": "dft", "energy_above_hull_meV_per_atom": 51, "magnetic_order": "antiferromagnetic"}, "notes_on_the_results": {"notes": ["The cut breaks 22.8 Zr–Fe (2.96 to 3.09 Å), 15.2 Zr–Ge (2.75 to 2.77 Å) and 7.6 Fe–Ga (2.49 to 2.50 Å) bonds per nm², for the two new faces together.", "The remaining notes are on the crystal's structure and ground state.", "In its magnetic order, a distortion shifts atoms by up to 0.04 Å, which is averaged out in the structure that is given."]}, "run_times": {"this_property": ["The learned potential PET-OMat, first guess at the structure, which DFT may not use (18 atoms): 11 s on 4 vCPUs (AMD EPYC).", "The learned potential PET-OMat, screening and relaxations of candidate slabs, 3 runs (at most 96 atoms): from 26 s (1 face) to 2.5 min (9 faces) on 16 vCPUs, summing to 3.7 min.", "r²SCAN relaxation in a fixed cell, 3 runs (spin-polarised, cell with vacuum): from 77 s (18 atoms, 60 k-points, 6 steps) to 6.4 min (90 atoms, 16 k-points, 8 steps) on 16 vCPUs (Intel Xeon), summing to 14 min.", "r²SCAN single point, 6 runs (spin-polarised): from 98 s (18 atoms, 810 k-points) to 6.9 min (90 atoms, 30 k-points, cell with vacuum) on 16 vCPUs (Intel Xeon), summing to 22 min.", "Together these used 11 vCPU-hours.", "These runs were for 3 cuts of its faces together."]}}